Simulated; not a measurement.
{"formula": "Ca2Cu3Ga5", "space_group": "P-4m2", "property": "relaxed structure and formation energy", "method": {"name": "r²SCAN", "program": "dft", "known_error": "On alloys and other crystals with few anions or none in our tests, it missed measured formation enthalpies by 0.05 eV per atom and volumes by 1.5% on average. Its competing phases and elements may have used any of our builds. Put on one zero, their energies agreed within 0.13 meV per atom in nine of ten, but about one magnetic run in fifty ended in another state."}, "notes": ["A learned potential took the relaxation's first steps, and DFT finished it. No distortion of lower symmetry was looked for, except any that an order of spins or orbitals brings, so the crystal may be unstable against one.", "The hull is built from a list of measured and predicted phases of these elements, in the same method. Most of those were relaxed by a learned potential and then loosely by DFT, which in a few left the potential's cell as it was.", "In our tests the cohesive energies of 22 transition metals missed by 0.4 eV per atom on average, and a compound carries its elements' errors in proportion.", "The states at the Fermi level are averaged over about 0.1 eV.", "A label such as Cu1 counts that element's sites, in the structure's order.", "The formation energy is relative to fcc Ca, fcc Cu and α-Ga.", "Our list of phases has no other structure of this formula, so none was compared."], "values": {"formation_energy_eV_per_atom": -0.328, "energy_above_hull_meV_per_atom": 75, "cohesive_energy_eV_per_atom": 3.33, "band_gap_eV": 0.0, "states_at_fermi_level_per_eV_per_atom": 0.32, "unenhanced_sommerfeld_coefficient_mJ_per_K2_per_mol_of_atoms": 0.76, "density_g_per_cm3": 5.66, "volume_Å3_per_atom": 18.18, "magnetic_order": "none", "dimensions_of_bonding": 3, "is_polar": false, "nearest_neighbours_Å": {"Cu–Ga": 2.36, "Cu–Cu": 2.4, "Ga–Ga": 2.63, "Ca–Cu": 3.19}, "neighbours": {"Ca": "6 Cu (2 at 3.19 and 4 at 3.26 Å) and 10 Ga (2 at 3.19, 4 at 3.20 and 4 at 3.40 Å)", "Cu1": "4 Cu at 2.40 Å, 4 Ga at 3.00 Å and 4 Ca at 3.19 Å", "Cu2": "3 Ga (1 at 2.36 and 2 at 2.40 Å), 2 Cu at 2.40 Å and 4 Ca at 3.26 Å", "Ga1": "4 Cu at 2.40 Å and 4 Ca at 3.19 Å [4 more Cu at 3.00 Å]", "Ga2 and Ga3": "8 Ga (4 at 2.63 and 4 at 3.00 Å) and 4 Ca at 3.40 Å [distorted cuboctahedron]", "Ga4": "1 Cu at 2.36 Å, 4 Ga at 2.63 Å and 4 Ca at 3.20 Å"}, "lowest_mixture_of_other_formulas": [{"formula": "CaCu9Ga4", "space_group": "I4/mcm", "share_of_atoms": 0.4, "formation_energy_eV_per_atom": -0.201, "structure_is_from": "Alexandria"}, {"formula": "CaGa2", "space_group": "P6_3/mmc", "share_of_atoms": 0.386, "formation_energy_eV_per_atom": -0.601, "structure_is_from": "the Materials Project"}, {"formula": "CaCuGa3", "space_group": "Cmcm", "share_of_atoms": 0.214, "formation_energy_eV_per_atom": -0.424, "structure_is_from": "Alexandria"}], "energy_above_that_mixture_meV_per_atom": 75}, "structure": {"cell": {"a": 4.249, "c": 10.065}, "sites": [["Ca", "2g", 0, 0.5, 0.2367], ["Cu", "1a", 0, 0, 0], ["Cu", "2g", 0, 0.5, 0.8883], ["Ga", "1b", 0.5, 0.5, 0], ["Ga", "1c", 0.5, 0.5, 0.5], ["Ga", "1d", 0, 0, 0.5], ["Ga", "2g", 0, 0.5, 0.6539]], "relaxed_in": "r²SCAN", "before_relaxation": {"source": "a calculated one from the Alexandria database", "space_group": "P-4m2", "cell": {"a": 4.296, "c": 10.235}, "sites": [["Ca", "2g", 0, 0.5, 0.2365], ["Cu", "1a", 0, 0, 0], ["Cu", "2g", 0, 0.5, 0.8865], ["Ga", "1b", 0.5, 0.5, 0], ["Ga", "1c", 0.5, 0.5, 0.5], ["Ga", "1d", 0, 0, 0.5], ["Ga", "2g", 0, 0.5, 0.6532]]}}, "notes_on_the_results": {"notes": ["No lower state came from starting with parallel spins."]}, "run_times": {"relaxation_and_ground_state": ["The learned potential PET-MAD, first guess at the structure, which DFT may not use (10 atoms): 16 s on 4 vCPUs (AMD EPYC).", "r²SCAN single point, 5 runs (10 atoms): from 15 s (196 k-points, light settings) to 34 s (486 k-points) on 4 vCPUs (Intel Xeon), summing to 2.1 min.", "r²SCAN relaxation (10 atoms, 200 k-points, 6 steps): 45 s on 4 vCPUs (Intel Xeon).", "r²SCAN single point with band energies (10 atoms, 256 k-points, bands at 126 k-points): 16 s on 16 vCPUs (Intel Xeon).", "Together these used 17 vCPU-minutes."]}}